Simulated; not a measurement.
{"formula": "MnVF5", "space_group": "Immm", "property": "magnetic ordering temperature, exchange couplings and magnons", "method": {"name": "r²SCAN+U (U = 1.7 eV on Mn and 1 eV on V) fit to collinear orders' energies, with a classical Monte Carlo", "program": "The DFT code and UppASD 6.0.2", "known_error": "On oxides and fluorides with a U it was mostly too low, and came within a quarter of the measured ordering temperature for 7 of 9 in our first test but only 1 of 11 in a second, where it gave 0.1 to 2 times the measured one, and it was far too high for a ferromagnetic iodide."}, "notes": ["The couplings are from the energies of collinear orders, with the relaxed crystal held. 26 runs were made, in cells of up to 28 atoms. The k-meshes have 24 to 96 points.", "The magnons are from linear spin-wave theory without anisotropy.", "The Curie–Weiss temperature is much rougher than an ordering temperature, and can have the wrong sign where couplings compete.", "A coupling's neighbours are the number of such pairs that an atom of its first site has, on average.", "With a U the couplings and magnons may still be too strong. Classical spins order too low, which can hide that in the temperature.", "The remaining notes are on the crystal's structure and ground state.", "In our tests on five chlorides and bromides, the gap in r²SCAN with a U was up to 1.5 eV too narrow. We have tested no fluoride, whose gap may be several eV too narrow.", "r²SCAN+U can choose the wrong magnetic order, or give one to a crystal that really has none."], "caution": "Some of these results are doubtful; see the notes after them.", "structure": {"cell": {"a": 3.835, "b": 6.387, "c": 7.829}, "sites": [["Mn", "2a", 0, 0, 0], ["V", "2c", 0.5, 0.5, 0], ["F", "2d", 0.5, 0, 0.5], ["F", "4h", 0, 0.3038, 0.5], ["F", "4i", 0, 0, 0.2553]], "relaxed_in": "r²SCAN+U (U = 1.7 eV on Mn and 1 eV on V)", "starting_structure": "a calculated one from the Alexandria database"}, "values": {"neel_temperature_K": 26, "mean_field_temperature_K": 71, "curie_weiss_temperature_K": -26, "model_keeps_the_order": true, "magnon_bandwidth_meV": 21, "fastest_magnon_speed_km_per_s": 2.8, "slowest_magnon_speed_km_per_s": 1.2, "mean_spins_with_what_they_induce_μB": {"Mn": 5.0, "V": 2.0}, "chief_couplings": [{"pair": "Mn–V", "distance_Å": 3.72, "neighbours": 4, "spins": "half opposed", "J_meV": -0.7}, {"pair": "Mn–V", "distance_Å": 3.91, "neighbours": 2, "spins": "parallel", "J_meV": 1.0}, {"pair": "Mn–V", "distance_Å": 5.48, "neighbours": 4, "spins": "opposed", "J_meV": -0.1}, {"pair": "Mn–Mn", "distance_Å": 3.84, "neighbours": 2, "spins": "opposed", "J_meV": -2.0}, {"pair": "Mn–Mn", "distance_Å": 6.39, "neighbours": 2, "spins": "opposed", "J_meV": -0.48}, {"pair": "Mn–Mn", "distance_Å": 7.45, "neighbours": 4, "spins": "parallel", "J_meV": 0.21}, {"pair": "V–V", "distance_Å": 3.84, "neighbours": 2, "spins": "opposed", "J_meV": -9.0}]}, "ground_state": {"method": "r²SCAN+U", "program": "dft", "energy_above_hull_meV_per_atom": 38, "magnetic_order": "antiferromagnetic"}, "notes_on_the_results": {"notes": ["They are fitted to E = −Σ J e·e over pairs of unit vectors, so a positive J favours parallel spins. There are 13 couplings, out to 7.5 Å, which take in those of longer bonds. Of the couplings, 6 are too small to tell from none, and taken as none. The fit misses the energies by 0.21 meV per spin, where those energies span 15 meV per spin. With only 7 of the couplings it misses by 0.30, so the others may be standing in for something else, and the results are rough.", "All of one atom's couplings add up to: Mn +8.22, V +20.3 meV. In such a sum each counts as positive where it favours this order. In the model, parallel spins lie 13 meV per spin above this order, with the structure held.", "In the model this order is stable against every small turn, so no spiral, canting or other order lies lower.", "With the same couplings, quantum spins that all had one S would have mean-field and Curie–Weiss temperatures (S + 1)/S times as large as these classical ones. But the model's moments differ in size, and if the real spins do too, no such factor holds.", "The remaining notes are on the crystal's structure and ground state.", "Another structure of this formula, one built by analogy in space group C2/c, lies 32 meV per atom below the crystal."]}, "run_times": {"this_property": ["r²SCAN+U single point, 20 runs (spin-polarised): from 10 s (7 atoms, 96 k-points) to 78 s (14 atoms, 45 k-points) on 4 vCPUs (Intel Xeon), summing to 11 min.", "r²SCAN+U single point, 6 runs (28 atoms, spin-polarised): from 9 s (3×3×3 k-mesh) to 24 s (30 k-points) on 16 vCPUs, summing to 84 s.", "UppASD, classical Heisenberg Monte Carlo temperature scan with the model's ground state and spin waves (4 spins and 30 couplings per cell, supercells of some thousands of spins): 15 s on 16 vCPUs (Intel Xeon).", "Together these used 70 vCPU-minutes."]}}